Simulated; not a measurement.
{"subject": "Diffusion of one Ti adatom at an A step (with a square microfacet) of Os(0001)", "series": ["Adatoms at an A step (with a square microfacet) of Os(0001), in which the adatom changes", "Ti adatoms at an A step (with a square microfacet) of metals' close-packed faces, in which the substrate's metal changes"], "substrate": "The cell has Os₁₀₈ and one adatom, in 8.19 × 19.40 Å at 90°, and is 24.6 Å high. It was cut from the hcp crystal (a = 2.731 Å in r²SCAN+rVV10, and r²SCAN+rVV10's c/a of 1.578), with close-packed rows along x, and its lowest 54 atoms are held. The slab is the vicinal (1 0 -1 8) face, whose straight steps have no kinks and lie only four or five rows apart. The clean slab was relaxed in each semilocal method, also from one random shake, which found nothing lower by over 0.02 eV. No other reconstruction was tried, whatever the real face does.", "method": {"r²SCAN+rVV10": "Plane-wave PAW in the DFT code, with a cutoff of 570 eV (the middle of a smooth one), 4 × 2 k-points shifted off Γ, Gaussian smearing of 0.15 eV extrapolated to zero, and a dipole correction. Spin is collinear, with a free moment. Each site and saddle is converged to 0.03 eV/Å on DFT's own forces, and each saddle's DFT curvature along its path is negative or nearly zero, unless a doubt says otherwise. Forces had an SCF tolerance of 1e-6 eV an atom, which is looser than the default. Each energy had the default, and the program's search for lower electronic states.", "PBEsol": "Converged in the same way at its own lattice constant (-0.1%), with a cutoff of 420 eV. Its points began at r²SCAN+rVV10's, and it had no search of its own for other sites or paths.", "RPBE": "Converged in the same way at its own lattice constant (+1.2%), with a cutoff of 420 eV. Its points began at r²SCAN+rVV10's, and it had no search of its own for other sites or paths.", "search": "The learned potential PET-MAD-S v1.6.0 and then PET-OMAD-S v1.0.0, corrected to this case's 33 r²SCAN+rVV10 points, proposed the structures. From 18 unlike places it found 7 sites and traced 4 paths between sites, and 2 exchanges with one surface atom, of which DFT followed the lowest if it came within about 0.6 eV of the hops. Every energy here is DFT's, but which sites a saddle joins, and the stability of each point in other directions, rest on that corrected potential.", "left_out": "The energies have no zero-point or thermal part, and no spin–orbit coupling. The cell is neutral, and the surface has no defects but those named."}, "known_errors": ["Against 5 measured barriers along steps, r²SCAN+rVV10's median error is 35% (0.27 eV), and against 10 measured Ehrlich–Schwoebel barriers it is 0.15 eV (120% of their mean size), with 0.68 eV the worst. PBEsol's are 39% and 136%, and RPBE's 30% and 98%. Always guessing the median measured value would err by 18% and 0.05 eV (44%), so both miss our marks. It was noticed afterwards that one measured descent probably counts from a trap at the step's brink. Counted so, r²SCAN+rVV10's median error falls to 0.10 eV (85%), which still misses. Real steps have kinks, at which descent can be easier. On flat faces, mostly of metals, r²SCAN+rVV10's barriers have a median error of 26% against 87 measurements, which misses our mark of 20%.", "Against 26 measured adsorption energies of metal atoms, nearly all on metals, r²SCAN+rVV10's median error is 26% (0.53 eV; always guessing the measured median gives 15%), and it binds too strongly in 21. That misses our mark of 10%.", "A harder search from other starts, begun on another potential, was made for 7 random cases of this sort (1 slower one had not ended, and may do worse). It changed none of 27 barriers by over 0.03 eV, and 1 more had a value in only one of the searches. Rearranged structures are only met by chance, and it met one over 0.1 eV below the usual search's lowest in none of those cases.", "In 4 random cases at steps, one more layer with a finer k-mesh and more vacuum changed barriers by a mean of 0.02 eV (4% of their mean size) and at most 0.05 eV, and adsorption energies by a mean of 0.01 eV (1% or less of their mean size) and at most 0.01 eV. It changed one case's Ehrlich–Schwoebel barriers by more, from +0.09 to -0.06 eV by a hop, and from -0.07 to -0.16 by exchange. Wider terraces weren't tried. "], "meanings": "An adsorption energy is from the clean slab and the free atom, and is negative where the atom binds. The terrace's hop runs along the step, between the first and second rows behind the edge's own. A barrier for descending counts from the lowest site at the brink, or from the terrace's if the brink has none. An Ehrlich–Schwoebel barrier is the descent's saddle less that of the terrace's hop. In an exchange the adatom takes the place of an atom of the edge, and pushes it out to the step's foot. Exchange on the terrace and along the foot isn't covered, though on some (100) faces it is the terrace's easier move.", "doubts": ["Some of these results are doubtful; see the notes after them."], "energies_eV": {"barrier for hopping on the terrace": {"r²SCAN+rVV10": 0.41, "PBEsol": 0.399, "RPBE": 0.378}, "barrier for hopping along the step's foot": {"r²SCAN+rVV10": 0.831, "PBEsol": 0.838, "RPBE": 0.786}, "barrier for descending by a hop": {"r²SCAN+rVV10": 0.714, "PBEsol": 0.697, "RPBE": 0.618}, "barrier for descending by exchange": {"r²SCAN+rVV10": 1.022, "PBEsol": 1.052, "RPBE": 0.931}, "adsorption energy at the step's foot": {"r²SCAN+rVV10": -7.061, "PBEsol": -7.836, "RPBE": -6.645}}, "agreement_between_methods": ["The barrier for hopping along the step's foot spans 0.052 eV among these 3 methods, or 6% of their mean size.", "The adsorption energy at the step's foot spans 1.191 eV among these 3 methods, or 17% of their mean size.", "Of descent by a hop and descent by exchange, descent by a hop is lower in r²SCAN+rVV10, PBEsol and RPBE.", "They agree on the sign of each energy that more than one of them gives."], "rates_per_second": {"about": "At 25, 100, 250 and 400 °C, for crossing one copy of that saddle from the site that its barrier counts from, by transition-state theory with no tunnelling or recrossing. Every method takes r²SCAN+rVV10's prefactors, which treat the adatom alone, on a held slab, as a quantum harmonic oscillator. The prefactors haven't been checked against measurements, and an error of 0.1 eV in a barrier changes a rate 49-fold at 25 °C and 5.6-fold at 400 °C.", "hopping on the terrace": {"prefactor": "3.9e12, 3.9e12, 3.8e12, 3.8e12 (from vibrations of 4.0, 4.3 and 9.6 THz at the site, and 4.9 and 8.9 THz across the saddle)", "r²SCAN+rVV10": "4.6e5, 1.1e7, 4.3e8, 3.3e9", "PBEsol": "7.1e5, 1.6e7, 5.5e8, 4.0e9", "RPBE": "1.6e6, 3.0e7, 8.8e8, 5.7e9", "fastest_over_slowest": "3.5, 2.7, 2, 1.7"}, "hopping along the step's foot": {"prefactor": "5.3e12, 5.2e12, 5.2e12, 5.2e12 (from vibrations of 3.8, 4.0 and 8.2 THz at the site, and 2.8 and 8.8 THz across the saddle)", "r²SCAN+rVV10": "4.7e-2, 3.1e1, 5.1e4, 3.1e6", "PBEsol": "3.6e-2, 2.5e1, 4.4e4, 2.8e6", "RPBE": "2.7e-1, 1.3e2, 1.4e5, 6.8e6", "fastest_over_slowest": "7.6, 5, 3.2, 2.5"}, "descending by a hop": {"prefactor": "4.3e12, 4.3e12, 4.2e12, 4.2e12 (from vibrations of 3.6, 4.3 and 9.3 THz at the site, and 3.8 and 9.0 THz across the saddle)", "r²SCAN+rVV10": "3.7e0, 9.7e2, 5.6e5, 1.9e7", "PBEsol": "7.1e0, 1.7e3, 8.2e5, 2.6e7", "RPBE": "1.5e2, 1.9e4, 4.7e6, 1.0e8", "fastest_over_slowest": "42, 20, 8.4, 5.2"}, "descending by exchange": {"prefactor": "3.9e12, 3.9e12, 3.8e12, 3.8e12 (assumed to be that for hopping on the terrace, so these rates may be tenfold off or more)", "r²SCAN+rVV10": "2.1e-5, 6.1e-2, 5.5e2, 8.6e4", "PBEsol": "6.5e-6, 2.4e-2, 2.8e2, 5.1e4", "RPBE": "7.2e-4, 1.0e0, 4.1e3, 4.1e5", "fastest_over_slowest": "1.1e2, 43, 15, 8.1"}}, "sites_and_saddles_in_r²SCAN+rVV10": {"terrace site": {"nearest_neighbours_A": "1 Os at 2.44, 2 Os at 2.45", "distance_beyond_the_edge's_row_A": -3.03, "height_over_the_edge's_row_A": 1.89, "most_displaced_atom_of_the_slab": "Os, by 0.08 Å", "adatom's_Bader_charge_e": 1.2, "adatom's_Hirshfeld_moment_muB": 0.02, "cell's_moment_muB": 1.21, "change_in_the_work_function_eV": -0.64, "atoms_around_the_adatom_A": "Ti 0.00 0.00 0.00; Os 0.00 -1.20 -2.13; Os 1.42 1.23 -1.58; Os -1.42 1.23 -1.58; Os 0.00 3.41 -1.17; Os 2.75 -1.13 -2.15; Os -2.75 -1.13 -2.15; Os 0.00 0.89 -3.86"}, "saddle on the terrace": {"energy_over_the_terrace_site_eV": 0.41, "nearest_neighbours_A": "2 Os at 2.37, 1 Os at 2.76", "distance_beyond_the_edge's_row_A": -3.54, "height_over_the_edge's_row_A": 1.91, "most_displaced_atom_of_the_slab": "Os, by 0.08 Å", "adatom's_Bader_charge_e": 1.2, "adatom's_Hirshfeld_moment_muB": -0.04, "cell's_moment_muB": 1.11, "change_in_the_work_function_eV": -0.63, "adatom's_rough_share_of_the_motion_along_the_path": 0.97, "atoms_around_the_adatom_A": "Ti 0.00 0.00 0.00; Os 0.97 -0.70 -2.05; Os -0.48 1.76 -1.51; Os -1.79 -0.64 -2.01; Os 2.30 1.72 -1.52; Os -0.43 -2.90 -2.59; Os -3.19 1.72 -1.55; Os 0.93 1.39 -3.77; Os 0.92 3.93 -1.09"}, "site at the brink": {"energy_over_the_terrace_site_eV": 0.314, "nearest_neighbours_A": "1 Os at 2.42, 2 Os at 2.45", "distance_beyond_the_edge's_row_A": -0.68, "height_over_the_edge's_row_A": 1.87, "most_displaced_atom_of_the_slab": "Os, by 0.11 Å", "adatom's_Bader_charge_e": 1.15, "adatom's_Hirshfeld_moment_muB": 0.22, "cell's_moment_muB": 1.62, "change_in_the_work_function_eV": -0.62, "atoms_around_the_adatom_A": "Ti 0.00 0.00 0.00; Os 0.00 -1.15 -2.12; Os -1.43 1.16 -1.62; Os 1.43 1.15 -1.62; Os -2.74 -1.08 -2.14; Os 2.74 -1.08 -2.14; Os 0.00 0.91 -3.80"}, "saddle of the descent by a hop": {"energy_over_the_terrace_site_eV": 1.028, "nearest_neighbours_A": "2 Os at 2.33", "height_over_the_edge's_row_A": 1.72, "most_displaced_atom_of_the_slab": "Os, by 0.04 Å", "adatom's_Bader_charge_e": 1.07, "adatom's_Hirshfeld_moment_muB": 0.0, "cell's_moment_muB": 0.39, "change_in_the_work_function_eV": -0.75, "adatom's_rough_share_of_the_motion_along_the_path": 0.98, "atoms_around_the_adatom_A": "Ti 0.00 0.00 0.00; Os 1.38 -0.43 -1.82; Os -1.39 -0.43 -1.82; Os 0.00 -2.59 -2.32; Os 0.00 -0.60 -4.02; Os 1.36 1.75 -3.46; Os -1.37 1.75 -3.46"}, "saddle of the descent by exchange": {"energy_over_the_terrace_site_eV": 1.336, "nearest_neighbours_A": "1 Os at 2.27, 1 Os at 2.47, 1 Os at 2.63", "distance_beyond_the_edge's_row_A": -0.63, "height_over_the_edge's_row_A": 1.32, "most_displaced_atom_of_the_slab": "Os, by 1.27 Å, with its neighbours 1 Ti at 2.27, 2 Os at 2.45 Å", "adatom's_Bader_charge_e": 1.22, "adatom's_Hirshfeld_moment_muB": -0.02, "cell's_moment_muB": 0.81, "change_in_the_work_function_eV": -0.41, "adatom's_rough_share_of_the_motion_along_the_path": 0.29, "atoms_around_the_adatom_A": "Ti 0.00 0.00 0.00; Os 0.79 1.96 -0.82; Os -1.24 -1.38 -1.63; Os 1.56 -1.37 -1.61; Os -2.56 0.91 -1.11; Os 2.96 0.85 -1.09; Os -1.18 0.74 -3.27; Os 1.50 0.75 -3.21; Os 0.16 -1.57 -3.83"}, "site at the step's foot": {"nearest_neighbours_A": "1 Os at 2.50, 1 Os at 2.51, 2 Os at 2.70, 1 Os at 2.71", "distance_beyond_the_edge's_row_A": 2.35, "height_over_the_edge's_row_A": -0.03, "most_displaced_atom_of_the_slab": "Os, by 0.08 Å", "adatom's_Bader_charge_e": 1.33, "adatom's_Hirshfeld_moment_muB": 0.0, "cell's_moment_muB": 0.56, "change_in_the_work_function_eV": -0.25, "atoms_around_the_adatom_A": "Ti 0.00 0.00 0.00; Os -1.40 -0.16 -2.07; Os 1.40 -0.16 -2.07; Os 1.36 -2.29 -0.48; Os -1.36 -2.29 -0.48; Os 0.00 2.18 -1.60; Os 0.00 -2.48 -2.64; Os -2.74 2.13 -1.66; Os 2.74 2.13 -1.66; Os 0.00 1.07 -4.03"}, "saddle along the step's foot": {"energy_over_the_terrace_site_eV": -0.445, "nearest_neighbours_A": "1 Os at 2.33, 3 Os at 2.73", "distance_beyond_the_edge's_row_A": 2.81, "height_over_the_edge's_row_A": -0.06, "most_displaced_atom_of_the_slab": "Os, by 0.08 Å", "adatom's_Bader_charge_e": 1.31, "adatom's_Hirshfeld_moment_muB": 0.0, "cell's_moment_muB": 0.46, "change_in_the_work_function_eV": -0.3, "adatom's_rough_share_of_the_motion_along_the_path": 0.95, "atoms_around_the_adatom_A": "Ti 0.00 0.00 0.00; Os 0.00 -0.63 -2.24; Os 1.37 1.67 -1.66; Os -1.37 1.67 -1.66; Os 0.00 -2.68 -0.56; Os 2.73 -0.58 -2.16; Os -2.73 -0.58 -2.16; Os 2.73 -2.74 -0.55; Os -2.73 -2.74 -0.55; Os 0.00 4.01 -1.21"}}, "clean_surface": {"work_function_eV": {"r²SCAN+rVV10": 5.12, "PBEsol": 5.11, "RPBE": 4.85}}, "free_atom": {"moment_muB": {"r²SCAN+rVV10": 4.0, "PBEsol": 4.0, "RPBE": 3.7}, "note": "Each is that method's lowest state, while the real atom has 2 unpaired electrons (by ASE's table)."}, "notes_on_the_results": {"doubts": ["For the site at the brink, the program warned in r²SCAN+rVV10 that it couldn't confirm the electronic state as the lowest."]}, "run_times": ["r²SCAN+rVV10 relaxation of a bulk metal in the DFT code (2 atoms): 18 s on 8 vCPUs (AMD EPYC).", "r²SCAN+rVV10 relaxation of a clean slab (108 atoms): 120 s on one H100.", "search for sites and paths on the learned potential PET-MAD-S v1.6.0 (109 atoms): 559 s on 8 vCPUs (AMD EPYC).", "r²SCAN+rVV10 single points that steer the search in the DFT code, 5 runs (109 atoms): 36 to 102 s each on one H100.", "search for sites and paths on the learned potential PET-OMAD-S v1.0.0, corrected to the DFT points so far, 2 runs (109 atoms): 215 to 525 s each on 8 vCPUs (AMD EPYC, Intel Xeon).", "r²SCAN+rVV10 points that settle a minimum, and its search for lower states, in the DFT code, 3 runs (109 atoms): 110 to 211 s each on one H100.", "r²SCAN+rVV10 points that settle a saddle, and its search for lower states, in the DFT code, 4 runs (109 atoms): 139 to 309 s each on one H100.", "r²SCAN+rVV10 single point of a clean slab, with the search for lower states, in the DFT code (108 atoms): 113 s on one H100.", "r²SCAN+rVV10 states of a free atom in the DFT code (1 atoms): 54 s on 8 vCPUs (AMD EPYC).", "r²SCAN+rVV10 single points for the adatom's vibrations in the DFT code, 6 runs (109 atoms): 79 to 138 s each on one H100.", "PBEsol relaxation of a bulk metal in the DFT code (2 atoms): 9 s on 8 vCPUs (AMD EPYC).", "PBEsol relaxation of a clean slab, 2 runs (108 atoms): 11 to 28 s each on one H100.", "PBEsol single point of a clean slab, with the search for lower states, in the DFT code (108 atoms): 26 s on one H100.", "PBEsol states of a free atom in the DFT code (1 atoms): 24 s on 8 vCPUs (AMD EPYC).", "PBEsol points that settle a minimum, and its search for lower states, in the DFT code, 3 runs (109 atoms): 41 s each on one H100.", "PBEsol points that settle a saddle, and its search for lower states, in the DFT code, 4 runs (109 atoms): 45 to 56 s each on one H100.", "RPBE relaxation of a bulk metal in the DFT code (2 atoms): 9 s on 8 vCPUs (AMD EPYC).", "RPBE relaxation of a clean slab, 2 runs (108 atoms): 13 to 44 s each on one H100.", "RPBE single point of a clean slab, with the search for lower states, in the DFT code (108 atoms): 28 s on one H100.", "RPBE states of a free atom in the DFT code (1 atoms): 65 s on 8 vCPUs (AMD EPYC).", "RPBE points that settle a minimum, and its search for lower states, in the DFT code, 3 runs (109 atoms): 39 to 54 s each on one H100.", "RPBE points that settle a saddle, and its search for lower states, in the DFT code, 4 runs (109 atoms): 53 to 67 s each on one H100."]}